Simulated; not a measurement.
{"material": "amorphous Hf₇₅Zr₁₇Si₈ oxide", "family": "amorphous high-κ oxides", "design": {"base": "Hf", "second": "Si", "second_percent": 8, "third": "Zr", "third_percent": 17, "fourth": null, "fourth_percent": 0, "nitrogen": 0}, "nominal_atomic_percent": {"Hf": 25.0, "O": 66.67, "Si": 2.67, "Zr": 5.67}, "method": "The learned potential PET-MAD-S 1.6 cooled 6 melts of about 100 atoms (starting temperature 4200 to 4500 K) at 93 to 98 K/ps, with its pressure corrected to DFT's, to 45% of their starting temperature, and then to 300 K in a few ps. r²SCAN+rVV10 then relaxed each glass's atoms and volume at 0 K. Springs kept the hot anions from pairing. So fast a quench leaves more disorder than a real glass has, and the composition may really crystallise or unmix. VASP then calculated the cells in r²SCAN+rVV10 at one k-point, without spin. A cell counts as relaxed if no force is over 0.15 eV/Å. A learned potential proposes how the ions follow a strain or a field, and directions in which it slides are pinned. That can leave one cell's modulus a fifth too high. The moduli are Voigt's averages, an upper bound. Neighbours are counted within 1.32 times the cation's usual distance to its three nearest anions, and their means are over the cations. The mean bond length averages each kind of bond's median. The formation energy is from the elements' crystals and molecules, whose runs had their own cutoff and k-meshes, with no correction. The electrons' responses are plain r²SCAN's. The spectrum is of independent electrons on a finer mesh, with the empty bands raised by HSE06's shift. Tauc's line is fitted where α is 30,000 to 200,000 per cm, and no gap is given where it ends well below the cells' lowest transitions. The index is at 633 nm, from ε∞ in a finite field, with that spectrum's dispersion.", "check_against_measurements": {"summary": "Against measurements on dense films and bulk glasses of oxides and oxynitrides, this method's mean error, and its root-mean-square error in a change, were: density 1% low and 5% (45 cases); Young's modulus 18% low and 21% (29 cases); index 1% high and 3% (34 cases); dielectric constant κ 3% low and 37% (76 cases); Tauc gap 13% low and 23% (31 cases, and 1 with no value). Over amorphous materials of all sorts, they were 1% high and 2% for 50 bond lengths, and 1% high and 13% for 53 coordination numbers. No formation energy or thermal conductivity was compared.", "properties": {"density": {"bar": "met", "least_change_taken_as_resolved": "12%"}, "Young's modulus": {"bar": "missed, with an error in a change of 21% (23% among films), against a bar of 11% and 64% for predicting no change", "least_change_taken_as_resolved": "26%"}, "refractive index": {"bar": "missed, with an error in a change of 4.1% among films, against a bar of 3.5% and 19% for predicting no change", "least_change_taken_as_resolved": "7%"}, "dielectric constant κ": {"bar": "missed, with an error in a change of 37% (45% among films), against a bar of 15% and 90% for predicting no change", "least_change_taken_as_resolved": "57%"}, "Tauc gap": {"bar": "missed, with an error in a change of 23%, against a bar of 9% and 39% for predicting no change", "least_change_taken_as_resolved": "26%"}, "mean bond length": {"bar": "missed, with an error in a change of 2.7% among films, against a bar of 2% and 22% for predicting no change", "least_change_taken_as_resolved": "4%"}, "mean coordination number": {"bar": "missed, with an error in a change of 13% (15% among films), against a bar of 10% and 69% for predicting no change", "least_change_taken_as_resolved": "17%"}}}, "density_g_per_cm3": {"mean": 8.324, "standard_error": 0.096, "cells": 6}, "youngs_modulus_gpa": {"mean": 142.001, "standard_error": 8.122, "cells": 6}, "refractive_index": {"mean": 2.079, "standard_error": 0.018, "cells": 4}, "static_dielectric_constant": {"mean": 19.344, "standard_error": 0.667, "cells": 4}, "tauc_gap_ev": {"mean": 5.414, "standard_error": 0.08, "cells": 4}, "mean_coordination": {"mean": 6.235, "standard_error": 0.09, "cells": 6}, "mean_bond_length_angstrom": {"mean": 2.086, "standard_error": 0.005, "cells": 6}, "formation_energy_ev_per_atom": {"mean": -3.656, "standard_error": 0.01, "cells": 6}, "reuss_lower_bound_on_youngs_modulus_gpa": 125.63, "neighbours": {"Hf": {"O": {"number": 6.393, "median_distance_angstrom": 2.103}}, "O": {"Hf": {"number": 2.398, "median_distance_angstrom": 2.103}, "Si": {"number": 0.162, "median_distance_angstrom": 1.635}, "Zr": {"number": 0.558, "median_distance_angstrom": 2.142}}, "Si": {"O": {"number": 4.062, "median_distance_angstrom": 1.635}}, "Zr": {"O": {"number": 6.559, "median_distance_angstrom": 2.142}}}, "spectrum": {"note": "Near and below the gap it includes the defect states that so fast a quench leaves.", "photon_energy_ev": [4.4, 4.9, 5.4, 5.9, 6.4, 6.9, 7.4, 7.9, 8.4], "epsilon_2": [0.0, 0.003, 0.045, 0.328, 1.224, 2.558, 4.049, 4.942, 5.387]}, "notes_on_the_results": {"remarks": ["HSE06's highest filled and lowest empty levels at Γ, which may be a defect's, lie 4.89, 5.14, 5.35, 5.32 eV apart in the cells. It puts the six levels on each side of the gap 1.14 eV further apart, on average, than r²SCAN does.", "Tauc's line is fitted to the cells' mean r²SCAN spectrum of independent electrons, raised by that much, where α is 30,000 to 200,000 cm⁻¹. α first reaches 10,000 cm⁻¹ at 5.55 eV and 100,000 cm⁻¹ at 6.25 eV.", "The cells' own indices are 2.118, 2.099, 2.057, 2.041, and those cells' mean density is 8.315 g/cm³."]}, "run_times": ["melt and quench on the learned potential PET-MAD-S 1.6 (with VASP's single points, to correct its pressure), 6 runs (99 to 102 atoms): 3,569 to 8,179 s each on 4 vCPUs (AMD EPYC, Intel Xeon).", "r²SCAN+rVV10 relaxation in VASP, 6 runs (99 to 102 atoms): 350 to 2,167 s each on 16 vCPUs (AMD EPYC).", "r²SCAN response to a field in VASP, 4 runs (99 to 102 atoms): 1,174 to 2,642 s each on 16 vCPUs (AMD EPYC, Intel Xeon).", "r²SCAN+rVV10 force constants in VASP, 4 runs (99 to 102 atoms): 612 to 840 s each on 16 vCPUs (AMD EPYC).", "r²SCAN+rVV10 elastic constants in VASP, 6 runs (99 to 102 atoms): 740 to 1,692 s each on 16 vCPUs (AMD EPYC, Intel Xeon).", "HSE06 levels in VASP, 4 runs (99 to 102 atoms): 264 to 330 s each on 16 vCPUs (AMD EPYC).", "r²SCAN optical spectrum in VASP, 4 runs (99 to 102 atoms): 545 to 858 s each on 16 vCPUs (AMD EPYC, Intel Xeon)."]}